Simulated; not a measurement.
{"material": "amorphous SiO₂/largely crystalline HfO₂ with an oxide layer of 75% Mg and 25% Sc", "family": "dipole layers between amorphous silica and largely crystalline hafnia", "design": {"dopant": "Mg", "codopant": "Sc", "share": 25}, "added_cations_1e14_per_cm2": {"Mg": 5.44, "Sc": 1.81}, "method": "Learned potentials made this structure. NEP89 quenched the two films, and PET-MAD relaxed them, and then, with every mass set to 25 u, melted the middle of the stack at 5000 K, held it at 3200 K for 4.5 ps, cooled it to 1400 K in 9 ps and then to 100 K, and relaxed it. r²SCAN at 500 eV (PAW, Γ point, dipole correction) then relaxed it for up to 12 steps, towards 0.12 eV/Å. Atoms tagged 0 stayed where the potentials put them, and those tagged 2 moved as one body. The undoped stacks' and crystalline oxides' values were calculated beforehand in the DFT code, with the same PAW files. A threshold shift is the vacuum step of a blank, which is the same stack with a layer of HfO₂, less this stack's.", "check_against_measurements": "This method missed its check: for six elements, differences between mean shifts were 0.32 V off, where 0.25 was allowed and predicting no change gives 0.44. That supports a large change's direction, and not its size. The other quantities are unchecked. Measured with Sc alone, in other stacks: −0.05 V for a whole film of its oxide, with fixed charge taken out (Adachi et al., ECS Transactions 11(4), 157, 2007).", "limits": "There is no silicon channel, gate metal or fixed charge, and the layer was put at the interface by hand. The potentials have no explicit long-range electrostatics. PET-MAD's energies favour large dipoles more than r²SCAN's do, so it probably exaggerates differences between layers. The slab's free faces can set its gap. The melt's height is fixed by an assumed volume for each oxide, which the added thickness mostly repeats.", "note": "This is one small glass. Its step scatters from glass to glass by 0.6 to 1.2 V, depending on the layer, so only the mean of many is a prediction. A state's shares are as the DFT code divides it among the atoms, and another division would give other shares.", "zero_of_the_shifts": "The blank only adds HfO₂ to HfO₂, which should shift nothing, yet its vacuum step lies 0.26 ± 0.05 V from that of the stack with no layer, for an unknown cause. So the zero of these shifts is unsure by about that much, and those from the blank were mostly more negative than the measured ones.", "threshold_shift_of_all_cells_V": {"mean": -0.385, "standard_error": 0.079, "cells": 128, "mean_from_the_stack_with_no_layer": -0.121}, "r2SCAN": {"vacuum_step_hafnia_less_silica_eV": 0.011, "slab_gap_eV": 3.924, "highest_filled_state_shares": {"O": 0.95, "Si": 0.0, "Hf": 0.05, "Sc": 0.0, "Mg": 0.0}, "lowest_empty_state_shares": {"O": 0.64, "Si": 0.21, "Hf": 0.04, "Sc": 0.05, "Mg": 0.06}, "threshold_shift_V": -1.599, "largest_force_left_eV_per_angstrom": 0.116, "dopants": {"Mg": {"effective_coordination_number": 4.6, "oxygen_bond_angstrom": 2.063, "share_of_its_oxygens_on_Si": 0.54, "share_of_its_oxygens_on_Hf": 0.54}, "Sc": {"effective_coordination_number": 4.14, "oxygen_bond_angstrom": 2.042, "share_of_its_oxygens_on_Si": 0.44, "share_of_its_oxygens_on_Hf": 0.78}}, "Si_O_Si_bridges": 41, "oxygens_on_one_Si": 14, "O_O_bonds": 0}, "structure_from_the_learned_potentials": {"cell_angstrom": [10.5, 10.5, 28.0], "elements": "O Si O O Si O O O O O O O Si Si O O Si Si O O Si O O O O O O Si Si O Si Si O Si Si Si O Si O O O Si Si O O O O O Si Si O O Si Si O O O O O O Si O O O O Si O O O O Si O O O O Hf O O Hf O O O O O O O Hf O O O O O O Hf O O O O Hf O O O Hf Hf O O Hf Hf O O O O O O O O Hf O Hf O Hf Hf O Hf O Hf O Hf O Hf Hf O Hf O O Hf O Hf Hf O O Hf O Hf O Sc O O Sc O O Mg Mg Mg O O O Mg Mg O Mg", "tags": "11101010001001110000010010011111101100010101111100010010000101001011001012222211221111222121212211221211112221111112122212222121211121212221121111111111111111111", "positions_angstrom": [[5.12, 7.312, 11.68], [1.943, 7.98, 12.126], [8.782, 3.861, 11.978], [10.174, 3.996, 5.142], [6.316, 9.234, 15.019], [6.128, 1.006, 5.62], [5.224, 2.35, 9.678], [4.032, 7.667, 8.244], [0.287, 7.834, 7.458], [8.171, 8.088, 7.808], [4.831, 9.088, 14.366], [9.475, 1.37, 5.534], [5.433, 10.312, 6.515], [4.195, 3.724, 9.36], [9.918, 8.556, 9.759], [8.19, 8.54, 11.576], [9.619, 8.668, 8.208], [2.504, 10.096, 6.776], [2.319, 4.42, 5.521], [2.261, 8.677, 5.974], [0.765, 8.012, 5.914], [6.804, 7.014, 9.846], [1.303, 0.606, 6.403], [10.314, 9.224, 5.303], [7.667, 4.836, 14.299], [5.412, 8.695, 6.197], [7.575, 3.194, 5.444], [1.788, 5.049, 13.288], [2.875, 2.723, 11.902], [4.932, 5.093, 9.898], [7.422, 4.146, 12.856], [7.839, 9.733, 12.648], [10.187, 4.154, 9.746], [4.936, 7.294, 6.94], [5.758, 6.108, 10.895], [9.914, 4.735, 11.232], [6.409, 2.52, 7.747], [6.594, 1.3, 8.808], [6.242, 6.45, 7.387], [2.979, 3.327, 10.377], [8.523, 5.543, 8.366], [9.62, 7.861, 11.173], [10.264, 0.127, 6.187], [7.354, 0.795, 10.067], [0.761, 4.693, 12.067], [1.46, 1.987, 12.187], [9.406, 6.279, 11.078], [5.709, 2.917, 15.771], [9.132, 2.937, 5.851], [0.816, 5.0, 5.775], [6.099, 10.469, 7.997], [2.404, 8.099, 10.533], [6.217, 2.586, 6.121], [9.75, 4.507, 8.24], [2.272, 6.569, 12.861], [9.269, 3.171, 7.455], [0.504, 5.069, 7.373], [4.152, 6.164, 6.063], [0.719, 6.55, 5.21], [4.546, 9.496, 10.2], [3.755, 4.588, 6.294], [3.058, 3.971, 13.017], [2.544, 9.824, 8.368], [3.454, 4.271, 7.857], [0.32, 8.228, 12.175], [7.463, 6.754, 8.379], [6.46, 0.28, 15.584], [6.351, 10.179, 12.149], [3.888, 0.28, 6.374], [4.923, 3.544, 5.795], [3.386, 8.766, 9.353], [9.679, 10.195, 7.65], [1.326, 0.612, 18.611], [2.799, 2.461, 20.838], [0.073, 2.452, 21.032], [4.203, 7.702, 21.328], [2.831, 0.704, 22.788], [8.083, 0.704, 22.789], [0.122, 0.71, 16.902], [0.911, 0.391, 14.927], [0.067, 5.949, 21.037], [8.077, 4.203, 22.803], [1.201, 4.787, 14.709], [8.738, 1.772, 16.855], [9.055, 0.258, 12.64], [6.657, 2.709, 13.11], [9.45, 4.199, 21.328], [2.827, 4.201, 22.798], [0.392, 0.698, 22.847], [9.346, 2.436, 14.389], [2.79, 5.947, 20.84], [9.394, 6.284, 16.797], [8.04, 5.947, 20.842], [0.195, 7.724, 17.507], [8.05, 2.463, 20.842], [0.074, 9.447, 21.029], [3.726, 2.62, 17.298], [4.027, 7.844, 19.204], [1.541, 2.452, 22.42], [8.08, 7.7, 22.793], [1.545, 7.822, 19.023], [5.638, 7.707, 22.858], [5.384, 7.904, 17.722], [8.191, 2.466, 18.703], [1.523, 9.295, 16.756], [9.099, 4.138, 19.171], [4.203, 4.203, 21.327], [6.792, 2.455, 22.425], [5.32, 9.452, 21.036], [4.125, 1.793, 12.356], [7.038, 4.989, 17.36], [4.007, 9.452, 16.977], [9.424, 7.703, 19.168], [1.577, 4.38, 18.689], [3.752, 0.966, 15.325], [0.388, 7.7, 22.852], [2.877, 9.785, 15.131], [5.643, 0.703, 22.85], [9.455, 7.698, 21.325], [5.636, 4.203, 22.856], [8.101, 9.316, 18.729], [4.209, 0.705, 21.324], [2.828, 7.7, 22.795], [6.787, 5.952, 22.428], [5.324, 2.456, 21.035], [5.032, 0.946, 17.18], [5.316, 5.955, 21.041], [2.636, 9.526, 18.68], [2.798, 9.451, 20.839], [2.73, 6.028, 18.665], [5.227, 4.096, 17.509], [6.247, 2.367, 18.261], [1.54, 9.448, 22.42], [4.118, 4.291, 19.217], [8.05, 9.45, 20.84], [2.304, 2.537, 18.668], [0.386, 4.199, 22.854], [9.46, 0.7, 21.322], [6.79, 9.452, 22.422], [3.934, 0.672, 19.048], [9.042, 0.687, 19.212], [1.536, 5.947, 22.424], [9.42, 9.429, 17.167], [0.024, 1.34, 13.409], [6.298, 9.922, 18.067], [7.561, 2.149, 15.216], [4.433, 6.047, 17.317], [6.513, 7.884, 15.953], [7.716, 6.069, 15.846], [6.988, 7.518, 18.701], [0.901, 2.54, 17.052], [4.591, 9.063, 12.362], [4.546, 2.47, 14.207], [6.465, 9.121, 10.315], [6.564, 5.111, 11.873], [7.63, 9.019, 14.074], [2.638, 9.141, 13.05], [8.266, 5.938, 18.812], [5.916, 1.592, 11.533], [1.589, 6.336, 17.016], [0.791, 4.55, 16.586]]}, "structure_after_r2SCAN": {"cell_angstrom": [10.5, 10.5, 28.0], "elements": "O Si O O Si O O O O O O O Si Si O O Si Si O O Si O O O O O O Si Si O Si Si O Si Si Si O Si O O O Si Si O O O O O Si Si O O Si Si O O O O O O Si O O O O Si O O O O Si O O O O Hf O O Hf O O O O O O O Hf O O O O O O Hf O O O O Hf O O O Hf Hf O O Hf Hf O O O O O O O O Hf O Hf O Hf Hf O Hf O Hf O Hf O Hf Hf O Hf O O Hf O Hf Hf O O Hf O Hf O Sc O O Sc O O Mg Mg Mg O O O Mg Mg O Mg", "tags": "11101010001001110000010010011111101100010101111100010010000101001011001012222211221111222121212211221211112221111112122212222121211121212221121111111111111111111", "positions_angstrom": [[5.065, 7.376, 11.601], [1.976, 7.974, 12.093], [8.75, 3.908, 11.852], [10.174, 3.996, 5.142], [6.384, 9.444, 14.903], [6.128, 1.006, 5.62], [5.237, 2.346, 9.663], [4.032, 7.667, 8.244], [0.287, 7.834, 7.458], [8.171, 8.088, 7.808], [4.9, 9.297, 14.242], [9.475, 1.37, 5.534], [5.433, 10.312, 6.515], [4.221, 3.734, 9.339], [9.93, 8.603, 9.756], [8.193, 8.465, 11.57], [9.619, 8.668, 8.208], [2.504, 10.096, 6.776], [2.319, 4.42, 5.521], [2.261, 8.677, 5.974], [0.765, 8.012, 5.914], [6.796, 7.036, 9.827], [1.303, 0.606, 6.403], [10.314, 9.224, 5.303], [7.757, 4.806, 14.257], [5.412, 8.695, 6.197], [7.575, 3.194, 5.444], [1.823, 5.062, 13.232], [2.896, 2.712, 11.832], [4.979, 5.085, 9.886], [7.442, 4.202, 12.786], [7.91, 9.78, 12.518], [10.232, 4.125, 9.714], [4.936, 7.294, 6.94], [5.741, 6.156, 10.877], [9.942, 4.745, 11.178], [6.409, 2.52, 7.747], [6.594, 1.3, 8.808], [6.242, 6.45, 7.387], [2.996, 3.354, 10.331], [8.523, 5.543, 8.366], [9.65, 7.857, 11.15], [10.264, 0.127, 6.187], [7.419, 0.826, 10.027], [0.768, 4.698, 12.038], [1.478, 1.988, 12.046], [9.458, 6.284, 10.971], [5.707, 3.132, 15.606], [9.132, 2.937, 5.851], [0.816, 5.0, 5.775], [6.099, 10.469, 7.997], [2.407, 8.103, 10.496], [6.217, 2.586, 6.121], [9.75, 4.507, 8.24], [2.349, 6.553, 12.774], [9.269, 3.171, 7.455], [0.504, 5.069, 7.373], [4.152, 6.164, 6.063], [0.719, 6.55, 5.21], [4.545, 9.541, 10.163], [3.755, 4.588, 6.294], [3.068, 3.95, 12.962], [2.544, 9.824, 8.368], [3.454, 4.271, 7.857], [0.346, 8.177, 12.168], [7.463, 6.754, 8.379], [6.504, 0.494, 15.451], [6.41, 10.2, 12.035], [3.888, 0.28, 6.374], [4.923, 3.544, 5.795], [3.39, 8.776, 9.343], [9.679, 10.195, 7.65], [1.391, 0.804, 18.474], [2.889, 2.7, 20.659], [0.163, 2.692, 20.854], [4.293, 7.942, 21.15], [2.921, 0.943, 22.61], [8.173, 0.944, 22.611], [0.155, 0.917, 16.799], [0.956, 0.532, 14.817], [0.157, 6.188, 20.858], [8.167, 4.443, 22.625], [1.238, 4.859, 14.657], [8.803, 2.038, 16.691], [9.177, 0.223, 12.348], [6.639, 2.79, 13.0], [9.54, 4.439, 21.15], [2.917, 4.44, 22.62], [0.482, 0.937, 22.669], [9.321, 2.416, 14.133], [2.88, 6.186, 20.662], [9.45, 6.492, 16.635], [8.13, 6.186, 20.664], [0.267, 7.937, 17.348], [8.14, 2.702, 20.664], [0.164, 9.687, 20.851], [3.771, 2.842, 17.165], [4.103, 8.054, 19.037], [1.631, 2.691, 22.242], [8.17, 7.94, 22.615], [1.612, 8.015, 18.872], [5.728, 7.946, 22.679], [5.458, 8.107, 17.562], [8.254, 2.716, 18.537], [1.587, 9.486, 16.642], [9.198, 4.375, 18.978], [4.293, 4.443, 21.149], [6.882, 2.694, 22.246], [5.409, 9.691, 20.858], [4.14, 1.782, 12.286], [7.118, 5.161, 17.203], [4.069, 9.627, 16.832], [9.501, 7.936, 18.996], [1.67, 4.596, 18.515], [3.765, 1.142, 15.231], [0.478, 7.94, 22.674], [2.928, 9.948, 15.04], [5.733, 0.943, 22.672], [9.545, 7.938, 21.147], [5.726, 4.443, 22.678], [8.167, 9.54, 18.56], [4.299, 0.945, 21.146], [2.918, 7.94, 22.617], [6.877, 6.192, 22.25], [5.414, 2.695, 20.857], [5.085, 1.155, 17.052], [5.406, 6.194, 20.863], [2.702, 9.72, 18.537], [2.887, 9.69, 20.661], [2.816, 6.245, 18.488], [5.274, 4.308, 17.326], [6.315, 2.579, 18.079], [1.63, 9.687, 22.242], [4.227, 4.549, 19.048], [8.139, 9.69, 20.662], [2.351, 2.727, 18.52], [0.476, 4.438, 22.676], [9.55, 0.939, 21.144], [6.88, 9.692, 22.244], [4.0, 0.887, 18.88], [9.135, 0.93, 19.001], [1.626, 6.187, 22.246], [9.467, 9.634, 16.988], [0.049, 1.325, 13.244], [6.362, 10.123, 17.911], [7.591, 2.388, 15.109], [4.506, 6.268, 17.121], [6.564, 8.057, 15.79], [7.784, 6.224, 15.698], [7.074, 7.727, 18.515], [0.937, 2.737, 16.942], [4.587, 9.158, 12.284], [4.535, 2.618, 14.099], [6.457, 9.116, 10.266], [6.574, 5.25, 11.908], [7.743, 9.238, 14.017], [2.65, 9.156, 12.992], [8.349, 6.168, 18.641], [5.947, 1.619, 11.502], [1.661, 6.559, 16.842], [0.825, 4.753, 16.536]]}, "run_times": ["melt and quench of 2 cells with the learned potential PET-MAD, 64 runs (161 atoms): 1,972 to 5,791 s each on 4 vCPUs (AMD EPYC, Intel Xeon).", "r²SCAN relaxation, 128 runs (161 atoms): 85 to 767 s each on 16 vCPUs (AMD EPYC, Intel Xeon).", "HSE06 single point, 4 runs (161 atoms): 411 to 1,130 s each on 16 vCPUs (AMD EPYC, Intel Xeon)."]}